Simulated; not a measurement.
{"formula": "Be5Te3Se2", "space_group": "I-4m2", "property": "Seebeck coefficient against doping and temperature", "of": {"carriers": "electrons"}, "method": {"name": "Boltzmann equation at a constant relaxation time, on r²SCAN's bands with spin–orbit coupling", "program": "The DFT code and BoltzTraP2 26.3.1", "known_error": "In our only tests with gaps over 1 eV in r²SCAN, on three oxides and TiCoSb, whose gaps reach 2.2 eV, it fell short of all 14 measured coefficients, typically by a third. Our checks add no k-points between the lines that a note describes, so a value can occasionally be off by several times what they show, above all where many bands cross near an edge, as in a supercell."}, "notes": ["Each mass is that of one parabolic band with as many electrons and the same conductivity or Seebeck coefficient.", "The values without an axis are for grains of all orientations side by side.", "While one sign of carrier conducts, the coefficient depends on how the relaxation time changes with energy, and not on its length. The second set of values has scattering in proportion to the density of states, which in doped crystals missed measurements by more, nearly always falling short, and sometimes had the wrong sign.", "Doping only moves the Fermi level in the static crystal's bands, which is crude at 10²¹ per cm³. Phonon drag and polarons are left out, and whether the crystal can be so doped or so heated isn't calculated.", "The remaining notes are on the crystal's structure and ground state.", "The gap in r²SCAN is typically 20 to 30% too narrow, by our tests.", "With spin–orbit coupling a gap in r²SCAN is usually too narrow, so it needn't be nearer the real one than the gap without."], "values": {"net_doping_per_cm3": [1e+18, 1e+19, 1e+20, 1e+21], "seebeck_coefficient_microvolt_per_K": {"300 K": [-440, -247, -99, -30], "600 K": [-544, -348, -171, -59], "900 K": [-608, -410, -223, -86]}, "seebeck_coefficient_with_scattering_by_density_of_states_microvolt_per_K": {"300 K": [-390, -201, -49, -10], "600 K": [-479, -284, -111, -23], "900 K": [-536, -339, -156, -37]}, "seebeck_coefficient_by_axis_microvolt_per_K": {"a": {"300 K": [-438, -244, -89, -26], "600 K": [-533, -337, -160, -54], "900 K": [-595, -398, -212, -82]}, "c": {"300 K": [-494, -324, -208, -41], "600 K": [-660, -461, -249, -74], "900 K": [-688, -488, -282, -98]}}, "conductivity_over_relaxation_time_1e18_per_ohm_m_s": {"300 K": [0.064, 0.63, 6.1, 53], "600 K": [0.062, 0.61, 6.0, 53], "900 K": [0.06, 0.59, 5.9, 52]}, "conductivity_over_relaxation_time_by_axis_1e18_per_ohm_m_s": {"a": {"300 K": [0.092, 0.92, 8.4, 59], "600 K": [0.084, 0.84, 7.8, 59], "900 K": [0.077, 0.77, 7.3, 58]}, "c": {"300 K": [0.0069, 0.068, 1.5, 41], "600 K": [0.016, 0.17, 2.4, 41], "900 K": [0.024, 0.25, 2.9, 40]}}, "undoped_seebeck_coefficient_microvolt_per_K": {"900 K": -278}, "undoped_seebeck_coefficient_with_scattering_by_density_of_states_microvolt_per_K": {"900 K": -111}, "undoped_seebeck_coefficient_by_axis_microvolt_per_K": {"a": {"900 K": -277}, "c": {"900 K": -289}}, "undoped_conductivity_over_relaxation_time_1e18_per_ohm_m_s": {"900 K": 1.2e-05}, "undoped_conductivity_over_relaxation_time_by_axis_1e18_per_ohm_m_s": {"a": {"900 K": 1.5e-05}, "c": {"900 K": 5e-06}}, "undoped_carriers_of_each_sign_per_cm3": {"900 K": 120000000000000.0}, "fermi_level_above_the_conduction_band_bottom_eV": {"300 K": [-0.07, 0.0, 0.11, 0.42], "600 K": [-0.19, -0.07, 0.08, 0.41], "900 K": [-0.34, -0.16, 0.04, 0.4]}, "conductivity_mass_in_electron_masses": {"300 K": [0.44, 0.44, 0.46, 0.53], "600 K": [0.46, 0.46, 0.47, 0.54], "900 K": [0.47, 0.47, 0.48, 0.54]}, "seebeck_mass_in_electron_masses": {"300 K": [0.66, 0.66, 0.76, 1.0], "600 K": [0.74, 0.75, 0.8, 1.0], "900 K": [0.81, 0.81, 0.84, 1.0]}, "highest_power_factor_over_relaxation_time_1e10_W_per_m_K2_s": {"300 K": 6.5, "600 K": 20, "900 K": 38}, "doping_at_that_power_factor_per_cm3": {"300 K": 2e+20, "600 K": 2e+20, "900 K": 9e+20}, "seebeck_coefficient_at_that_power_factor_microvolt_per_K": {"300 K": -76, "600 K": -119, "900 K": -92}, "with_a_coefficient_of_at_least_100_microvolt_per_K": {"highest_power_factor_over_relaxation_time_1e10_W_per_m_K2_s": {"300 K": 5.9, "900 K": 38}, "doping_at_that_power_factor_per_cm3": {"300 K": 1e+20, "900 K": 7e+20}, "seebeck_coefficient_at_that_power_factor_microvolt_per_K": {"300 K": -100, "900 K": -101}}, "gap_of_these_bands_eV": 2.06}, "structure": {"cell": {"a": 3.871, "c": 27.197}, "sites": [["Be", "2a", 0, 0, 0], ["Be", "4e", 0, 0, 0.1968], ["Be", "4e", 0, 0, 0.4098], ["Te", "2c", 0, 0.5, 0.25], ["Te", "4f", 0, 0.5, 0.6437], ["Se", "4f", 0, 0.5, 0.0451]], "relaxed_in": "r²SCAN", "starting_structure": "a calculated one, made by putting other elements into a structure from the Materials Project or the Crystallography Open Database and relaxing it with the learned potential PET-OMat"}, "ground_state": {"method": "r²SCAN", "program": "dft", "energy_above_hull_meV_per_atom": 34, "magnetic_order": "none"}, "notes_on_the_results": {"notes": ["The bands have a gap of 2.06 eV, against a gap of 2.33 eV without spin–orbit coupling.", "The sums count the calculated bands' states within 1.2 eV of the band edges, with BoltzTraP2's limit on the Fermi function's argument (fd._FD_XMAX) set to 60. For the second set, our script finds the mean squared velocity at each energy in bins of 0.005 meV, on up to eight randomly shifted k-meshes.", "BoltzTraP2 interpolated the bands from 504 k-points that symmetry leaves distinct, and misses further points near the edges by about 1 meV. The crystal's lattice planes lie up to 13.6 Å apart, so each k-point near a band edge was put on a line of 16 across the zone, at right angles to those planes. As a check, the sums were repeated with lines of half as many, and with a Fourier series that is smoother from one line to the next, each time with other random shifts. That changes the given tables of Seebeck coefficients and conductivities by 5% or less, with a coefficient's size taken as at least 86 μV/K and at most 500.", "The undoped values hang on the gap, and the coefficient above all on the assumption that electrons and holes have the same relaxation time. At 900 K they hold only for a perfect crystal, since a real one's defects can outnumber so few carriers. At 300 and 600 K so few carriers cross the gap that they aren't given.", "The highest power factor is sought among the dopings of 10¹⁷ to 10²¹ per cm³ that give the coefficient the carriers' own sign, and leave the Fermi level within 0.5 eV of the gap. At 300 and 900 K its coefficient is under 100 μV/K in size, so the carriers' own conduction of heat would leave a poor thermoelectric."]}, "run_times": {"this_property": ["r²SCAN+SOC single point with band energies, 3 runs (10 atoms, 49 k-points): from 15 s (bands at 30 k-points) to 23 s (bands at 81 k-points) on 16 vCPUs (AMD EPYC), summing to 61 s.", "r²SCAN+SOC single point with band energies, 2 runs (10 atoms, 49 k-points): 3.4 min (bands at 174 k-points) and 5.3 min (bands at 173 k-points) on 4 vCPUs (Intel Xeon).", "BoltzTraP2, band interpolation and Boltzmann transport, 3 runs (10 atoms, 16 bands): from 25 s (274 irreducible k-points) to 32 s (504 irreducible k-points) on 4 vCPUs (AMD EPYC), summing to 88 s.", "Together these used 57 vCPU-minutes."]}}